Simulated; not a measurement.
{"formula": "Li3TlCl6", "space_group": "R3", "property": "relaxed structure and formation energy", "method": {"name": "r²SCAN", "program": "dft", "known_error": "On oxides and halides in our tests, it missed measured formation enthalpies by 0.07 eV per atom and volumes by 1% on average. Its competing phases and elements may have used any of our builds. Put on one zero, their energies agreed within 0.13 meV per atom in nine of ten, but about one magnetic run in fifty ended in another state."}, "notes": ["A learned potential took the relaxation's first steps, and DFT finished it. No distortion of lower symmetry was looked for, except any that an order of spins or orbitals brings, so the crystal may be unstable against one.", "The values with spin–orbit coupling rest on a further run, with no atom moved. All the others leave it out.", "The hull is built from a list of measured and predicted phases of these elements, in the same method. Most of those were relaxed by a learned potential and then loosely by DFT, which in a few left the potential's cell as it was.", "Without spin–orbit coupling, which lowers free atoms of Tl, Pb, Bi and Po, the cohesive energy is too high.", "A label such as Li1 counts that element's sites, in the structure's order.", "The formation energy is relative to bcc Li, hcp Tl and Cl₂ molecules.", "Our list of phases has no other structure of this formula, so none was compared.", "The gap of a halide in r²SCAN is typically 25 to 35% too narrow, by our tests."], "values": {"formation_energy_eV_per_atom": -1.582, "energy_above_hull_meV_per_atom": 11, "cohesive_energy_eV_per_atom": 3.04, "band_gap_eV": 2.73, "gap_is_direct": false, "least_direct_gap_eV": 2.81, "density_g_per_cm3": 3.42, "volume_Å3_per_atom": 21.25, "magnetic_order": "none", "formation_energy_with_spin_orbit_eV_per_atom": -1.573, "band_gap_with_spin_orbit_eV": 2.72, "least_direct_gap_with_spin_orbit_eV": 2.79, "dimensions_of_bonding": 3, "is_polar": true, "nearest_neighbours_Å": {"Li–Cl": 2.48, "Tl–Cl": 2.58}, "neighbours": {"Li1": "6 Cl (3 at 2.51 and 3 at 2.64 Å) [LiCl₆ octahedron, angles 82 to 97°]", "Li2": "6 Cl (3 at 2.48 and 3 at 2.75 Å) [LiCl₆ octahedron, uneven bonds, angles 78 to 104°]", "Li3": "6 Cl (3 at 2.51 and 3 at 2.67 Å) [LiCl₆ octahedron, angles 83 to 99°]", "Tl": "6 Cl (3 at 2.58 and 3 at 2.65 Å) [TlCl₆ octahedron, angles 83 to 98°]", "Cl1": "3 Li (1 at 2.51, 1 at 2.64 and 1 at 2.75 Å) and 1 Tl at 2.58 Å", "Cl2": "3 Li (1 at 2.48, 1 at 2.51 and 1 at 2.67 Å) and 1 Tl at 2.65 Å"}, "shortest_distances_of_other_pairs_Å": {"Li–Tl": 3.43, "Li–Li": 3.6}, "lowest_mixture_of_other_formulas": [{"formula": "LiCl", "space_group": "Fm-3m", "share_of_atoms": 0.6, "formation_energy_eV_per_atom": -2.071, "structure_is_from": "the Materials Project"}, {"formula": "TlCl3", "space_group": "C2/m", "share_of_atoms": 0.4, "formation_energy_eV_per_atom": -0.877, "structure_is_from": "the Materials Project"}], "energy_above_that_mixture_meV_per_atom": 11}, "structure": {"cell": {"a": 6.445, "c": 17.718}, "sites": [["Li", "3a", 0, 0, 0], ["Li", "3a", 0, 0, 0.2035], ["Li", "3a", 0, 0, 0.4979], ["Tl", "3a", 0, 0, 0.6916], ["Cl", "9b", 0.0031, 0.3129, 0.097], ["Cl", "9b", 0.008, 0.6886, 0.5956]], "relaxed_in": "r²SCAN", "before_relaxation": {"source": "a calculated one from the Alexandria database", "space_group": "R3", "cell": {"a": 6.514, "c": 17.872}, "sites": [["Li", "3a", 0, 0, 0], ["Li", "3a", 0, 0, 0.2049], ["Li", "3a", 0, 0, 0.4988], ["Tl", "3a", 0, 0, 0.6926], ["Cl", "9b", 0.0031, 0.3111, 0.0972], ["Cl", "9b", 0.0083, 0.6899, 0.5956]]}}, "notes_on_the_results": {"notes": ["Through its 6 Cl, Li1 shares a face with 1 Li, edges with 3 Tl, and corners with 9 Li (Li–Cl–Li 123 to 134°). Through its 6 Cl, Li2 shares a face with 1 Li, edges with 3 Li, and corners with 3 Li (Li–Cl–Li 123°) and 6 Tl. Through its 6 Cl, Li3 shares a face with 1 Tl, edges with 3 Li, and corners with 6 Li (Li–Cl–Li 133 to 134°) and 3 Tl. Through its 6 Cl, Tl shares a face with 1 Li, edges with 3 Li, and corners with 9 Li.", "The relaxed crystal is itself among the listed phases, one from Alexandria.", "No moments survive from a start with parallel spins.", "The band gap is indirect, from a point near k = (0.17, 0.17, 0) to Γ. The least direct gap lies at Γ. Here k is in the reciprocal axes of the conventional cell."]}, "run_times": {"relaxation_and_ground_state": ["The learned potential PET-MAD, first guess at the structure, which DFT may not use (10 atoms): 14 s on 4 vCPUs (Intel Xeon).", "r²SCAN single point, 3 runs (10 atoms): from 5 s (3×3×3 k-mesh) to 9 s (6×6×6 k-mesh) on 4 vCPUs, summing to 23 s.", "r²SCAN relaxation (10 atoms, 4×4×4 k-mesh, 4 steps): 7 s on 4 vCPUs (Intel Xeon 6975P-C).", "r²SCAN single point with band energies, 2 runs (10 atoms, 50 k-points): 6 s (bands at 18 k-points) and 24 s (bands at 69 k-points) on 4 vCPUs (Intel Xeon).", "r²SCAN+SOC single point with band energies (10 atoms, 3×3×3 k-mesh, bands at 11 k-points): 8 s on 4 vCPUs (AMD EPYC 9R45).", "Together these used 5.5 vCPU-minutes."]}}